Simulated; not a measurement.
{"series": "SiC*, on the clean faces of conductors", "what_changes": "the face", "about": "These values are gathered from the members' own records, and the series may have further members that aren't given here. A pair of members is compared in the methods that have both. The methods disagree on it if two put it in opposite orders, each by more than any stated margin, and it's otherwise too close to tell if one is within that margin. Signs are counted likewise. A percentage is null where the mean size is within the margin. Agreement between methods doesn't show that they're right.", "quantities": [{"quantity": "the energy of CH4(g) + SiH4(g) → SiC* + 4 H2(g), in eV", "methods_and_checks": ["Plane-wave PAW DFT. rev-vdW-DF2 made the structures and vibrations, from starts that learned potentials proposed, and r²SCAN+rVV10, optB88-vdW and RPBE are single points on those structures. optB88-vdW is close kin to rev-vdW-DF2, so their agreement shows little, and RPBE has no dispersion, so it binds large fragments too weakly. A star marks what is adsorbed. Each fragment is alone in its cell on a clean face, where a film that grows is crowded and rough. Energies are electronic, with no zero-point energy unless they say so. Against 9 binding energies of H, O and small molecules on Ru, Rh and Ir, derived from measurements, the mean absolute error was 0.33 eV (29% of the mean size) in rev-vdW-DF2, 0.49 (43%) in r²SCAN+rVV10, 0.33 (29%) in optB88-vdW and 0.29 (25%) in RPBE. In rev-vdW-DF2, all of them were too strong. RPBE's error is mostly that of NH₃ and two alkanes, which it binds too weakly or not at all. In rev-vdW-DF2, 7 differences between them of over 0.2 eV (0.61 on average) were 25% off, and 100% had the right sign. So rev-vdW-DF2 missed our pass mark (0.2 eV and 25%, with differences under 50% off and 85% right in sign). Trends between faces are barely tested. No measured case had a halogen, a precursor or a large ligand, or was on Mo or a compound. No measured case had B, Si, P, a bare cluster or a C–C scission, and the error in an energy of formation grows with each atom."], "members": [{"member": "Al₃Sc(111)", "rev-vdW-DF2": 1.83, "r²SCAN+rVV10": 2.07, "optB88-vdW": 1.82, "RPBE": 2.35}, {"member": "Al₃Ta(110)", "rev-vdW-DF2": 1.67, "r²SCAN+rVV10": 2.01, "optB88-vdW": 1.69, "RPBE": 2.19}, {"member": "Al₃Ti(110)", "rev-vdW-DF2": 1.21, "r²SCAN+rVV10": 1.44, "optB88-vdW": 1.27, "RPBE": 1.8}, {"member": "C54-TiSi₂(111)", "rev-vdW-DF2": 0.97, "r²SCAN+rVV10": 1.3, "optB88-vdW": 1.12, "RPBE": 1.62}, {"member": "CoAl(110)", "rev-vdW-DF2": 1.49, "r²SCAN+rVV10": 1.67, "optB88-vdW": 1.61, "RPBE": 2.07}, {"member": "CoSi(100)", "rev-vdW-DF2": 1.62, "r²SCAN+rVV10": 1.78, "optB88-vdW": 1.74, "RPBE": 2.34}, {"member": "CoSi₂(111)", "rev-vdW-DF2": 2.08, "r²SCAN+rVV10": 2.14, "optB88-vdW": 2.26, "RPBE": 2.67}, {"member": "CsCl-type RuSi(110)", "rev-vdW-DF2": 1.86, "r²SCAN+rVV10": 2.21, "optB88-vdW": 1.94, "RPBE": 2.56}, {"member": "Ir(111)", "rev-vdW-DF2": 0.34, "r²SCAN+rVV10": 0.41, "optB88-vdW": 0.54, "RPBE": 1.03}, {"member": "Ir(211)", "rev-vdW-DF2": -0.33, "r²SCAN+rVV10": -0.42, "optB88-vdW": -0.05, "RPBE": 0.4}, {"member": "IrAl(110)", "rev-vdW-DF2": 1.79, "r²SCAN+rVV10": 2.01, "optB88-vdW": 1.88, "RPBE": 2.39}, {"member": "MnP-type RhSi(011)", "note": "It moves an atom of the slab by 0.85 Å, so it doesn't simply lie on the face as that was cut.", "rev-vdW-DF2": 2.33, "r²SCAN+rVV10": 2.71, "optB88-vdW": 2.38, "RPBE": 3.08}, {"member": "Mo(110)", "rev-vdW-DF2": 0.06, "r²SCAN+rVV10": 0.15, "optB88-vdW": 0.19, "RPBE": 0.63}, {"member": "Mo(321)", "rev-vdW-DF2": -0.85, "r²SCAN+rVV10": -0.84, "optB88-vdW": -0.6, "RPBE": -0.21}, {"member": "Mo₃Si(110)", "rev-vdW-DF2": 1.39, "r²SCAN+rVV10": 1.67, "optB88-vdW": 1.54, "RPBE": 2.01}, {"member": "NbSi₂(10-12)", "rev-vdW-DF2": 0.55, "r²SCAN+rVV10": 0.77, "optB88-vdW": 0.65, "RPBE": 1.17}, {"member": "NiAl(110)", "rev-vdW-DF2": 2.09, "r²SCAN+rVV10": 2.29, "optB88-vdW": 2.17, "RPBE": 2.68}, {"member": "NiSi₂(111)", "rev-vdW-DF2": 2.84, "r²SCAN+rVV10": 3.17, "optB88-vdW": 2.87, "RPBE": 3.34}, {"member": "PtSi(011)", "rev-vdW-DF2": 2.58, "r²SCAN+rVV10": 2.93, "optB88-vdW": 2.67, "RPBE": 3.21}, {"member": "Rh(111)", "rev-vdW-DF2": 0.37, "r²SCAN+rVV10": 0.45, "optB88-vdW": 0.55, "RPBE": 1.09}, {"member": "Rh(211)", "rev-vdW-DF2": -0.53, "r²SCAN+rVV10": -0.59, "optB88-vdW": -0.28, "RPBE": 0.23}, {"member": "RhAl(110)", "rev-vdW-DF2": 2.03, "r²SCAN+rVV10": 2.27, "optB88-vdW": 2.11, "RPBE": 2.64}, {"member": "Ru(0001)", "rev-vdW-DF2": 0.16, "r²SCAN+rVV10": 0.28, "optB88-vdW": 0.33, "RPBE": 0.84}, {"member": "Ru(10-15)", "rev-vdW-DF2": -0.34, "r²SCAN+rVV10": -0.25, "optB88-vdW": -0.07, "RPBE": 0.43}, {"member": "RuAl(100)", "rev-vdW-DF2": 2.24, "r²SCAN+rVV10": 2.56, "optB88-vdW": 2.32, "RPBE": 2.81}, {"member": "TaSi₂(10-12)", "rev-vdW-DF2": 0.57, "r²SCAN+rVV10": 0.76, "optB88-vdW": 0.67, "RPBE": 1.19}, {"member": "tetragonal MoSi₂(112)", "note": "It moves distant atoms of the slab by up to 0.53 Å, so its energy may include a change of the face itself.", "rev-vdW-DF2": 1.32, "r²SCAN+rVV10": 1.61, "optB88-vdW": 1.38, "RPBE": 1.89}, {"member": "tetragonal WSi₂(112)", "note": "It moves distant atoms of the slab by up to 0.51 Å, so its energy may include a change of the face itself.", "rev-vdW-DF2": 1.26, "r²SCAN+rVV10": 1.51, "optB88-vdW": 1.34, "RPBE": 1.82}, {"member": "γ-TiAl(110)", "rev-vdW-DF2": 0.47, "r²SCAN+rVV10": 0.65, "optB88-vdW": 0.54, "RPBE": 1.06}, {"member": "δ-Ni₂Si(100)", "note": "It moves an atom of the slab by 0.78 Å, so it doesn't simply lie on the face as that was cut.", "rev-vdW-DF2": 1.84, "r²SCAN+rVV10": 2.03, "optB88-vdW": 2.06, "RPBE": 2.45}, {"member": "θ-CuAl₂(001)", "rev-vdW-DF2": 1.91, "r²SCAN+rVV10": 2.23, "optB88-vdW": 1.85, "RPBE": 2.28}], "agreement": {"margin": 0.05, "all methods but RPBE": {"on_each_member's_sign": {"agree": 30, "disagree": 0, "too_close_to_tell": 1}, "on_each_pair's_order": {"agree": 438, "disagree": 7, "too_close_to_tell": 20}}, "all methods": {"on_each_member's_sign": {"agree": 28, "disagree": 3}, "on_each_pair's_order": {"agree": 435, "disagree": 11, "too_close_to_tell": 19}}, "r²SCAN+rVV10 against rev-vdW-DF2": {"on_each_member's_sign": {"agree": 31, "disagree": 0}, "on_each_pair's_order": {"agree": 445, "disagree": 2, "too_close_to_tell": 18}, "mean_difference": 0.199, "mean_absolute_difference_as_percent_of_the_mean_size": 15.8, "mean_absolute_difference_in_changes_between_members_as_percent_of_their_mean_size": 12.4}, "optB88-vdW against rev-vdW-DF2": {"on_each_member's_sign": {"agree": 30, "disagree": 0, "too_close_to_tell": 1}, "on_each_pair's_order": {"agree": 445, "disagree": 1, "too_close_to_tell": 19}, "mean_difference": 0.118, "mean_absolute_difference_as_percent_of_the_mean_size": 9.3, "mean_absolute_difference_in_changes_between_members_as_percent_of_their_mean_size": 8.2}, "RPBE against rev-vdW-DF2": {"on_each_member's_sign": {"agree": 28, "disagree": 3}, "on_each_pair's_order": {"agree": 443, "disagree": 4, "too_close_to_tell": 18}, "mean_difference": 0.621, "mean_absolute_difference_as_percent_of_the_mean_size": 47.0, "mean_absolute_difference_in_changes_between_members_as_percent_of_their_mean_size": 8.4}}}]}